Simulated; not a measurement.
{"formula": "Y2CoAuC", "space_group": "P4/mmm", "property": "magnetic ground state among collinear orders", "method": {"name": "r²SCAN", "program": "dft", "known_error": "On metals of V to Ni other than oxides and halides in our tests, it told rightly whether a magnet has a net moment or is an antiferromagnet in 82 of 96, made strong magnets' net moments 14% too large on average, and gave moments to 13 of 22 that have no magnetic order. Its competing phases and elements may have used one too. Put on one zero, their energies agreed within 0.13 meV per atom in nine of ten, but about one magnetic run in fifty ended in another state."}, "notes": ["The moments are spins alone, and a site's is that within a sphere whose radius is about 0.4 of its atom's shortest bond.", "Plain r²SCAN's moments in the antiferromagnetic metals that we tested were about right where the measured ones are large, but 1 to 2 μB too high where those are about 2 μB or less. Plain r²SCAN also gives moments, small or large, to many metals that have no magnetic order."], "caution": "Some of these results are doubtful; see the notes after them.", "structure": {"cell": {"a": 5.004, "c": 3.631}, "sites": [["Y", "2e", 0, 0.5, 0.5], ["Co", "1a", 0, 0, 0], ["Au", "1c", 0.5, 0.5, 0], ["C", "1b", 0, 0, 0.5]], "relaxed_in": "r²SCAN", "starting_structure": "a calculated one from the Open Quantum Materials Database"}, "values": {"magnetic_order": "antiferromagnetic", "kind_of_order_is_decided_in_this_method": true, "net_moment_μB_per_formula_unit": 0.0, "site_moments_μB": {"Co": [1.08, -1.08]}, "with_spin_orbit": {"sizes_of_spin_moments_μB": {"Co": 1.13}}, "without_it_on_the_same_k_points": {"sizes_of_spin_moments_μB": {"Co": 1.09}}, "list_of_orders": [{"order": "the ground state's order (spins opposed in all of the Co–Co pairs at 3.61 Å and none at 5.00 Å)", "energy_meV_per_magnetic_atom": -37}, {"order": "spins opposed in all of the Co–Co pairs at 3.61 Å and 1/4 at 5.00 Å", "energy_meV_per_magnetic_atom": -27}, {"order": "spins opposed in all of the Co–Co pairs at 3.61 Å and half at 5.00 Å", "energy_meV_per_magnetic_atom": -26}, {"order": "spins opposed in all of the Co–Co pairs at 3.61 Å and all at 5.00 Å (0.8 μB on Co)", "energy_meV_per_magnetic_atom": -12.1}, {"order": "no moments", "energy_meV_per_magnetic_atom": 0}]}, "ground_state": {"method": "r²SCAN", "program": "dft", "energy_above_hull_meV_per_atom": 0}, "notes_on_the_results": {"notes": ["The values with spin–orbit coupling rest on a further run, with no atom moved and the spins started along c. All the others leave it out. A first run with the coupling lost most or all of the spin moments, or their order, so the values with it are from a repeat, which started from larger moments and ended lower in energy.", "By their coarse meshes of k-points, the list's energies can be several meV off.", "Spins are opposed in all of the Co–Co pairs at 3.63 Å and in none at 5.00 Å. The spins form alternating (001) layers, 3.6 Å apart.", "This is the lowest state found from nine collinear starts. The list's distances and energies, per Co, are from rougher runs with fewer k-points, on the structure relaxed from parallel spins. With the two compared states relaxed and with the full k-points, this state lies 47 meV per Co below the state without moments."]}}